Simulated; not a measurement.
{"formula": "MnPaNpO6", "space_group": "P2_1/c", "property": "orbital make-up of the electronic states", "method": {"name": "r²SCAN+U (U = 1.7 eV on Mn and 1 eV on Np), with Löwdin's projections of the states", "program": "dft", "known_error": "We haven't tested it with a U on an f shell, and without a U another choice of orbitals often changes a share by 10 to 60% of itself, and typically moves a centre by 0.1 eV, or by 0.3 for an early metal's d and 0.7 for a metal's p."}, "notes": ["The DFT code projects the states on free atoms' orbitals, made orthogonal by Löwdin's method, and our own script averages over energy, so counts and shares are approximate.", "A shell's centre is the mean energy of the middle 80% of its filled states, over all its element's atoms, and its marks are the means around their 10% and 90% points. Its count includes its share of the bonds, so a formally empty shell has one too.", "What a shell has below the lowest energy that is counted, as in the 2s bands of N, O and F, is left out, so its count can be short.", "Energies are from the valence-band top, and states are counted down to −12 eV. A shell may have gaps between its marks, so its centre is a mean and needn't be a level. Weight in a distant band can pull a mark far out, and the centre too.", "The U lowers the filled states of the shell that it acts on and raises the empty ones, so these figures depend on its size.", "In reality the 5f states of Pa and Np are much changed by spin–orbit coupling and by correlation, which are left out, so their figures are only a rough guide.", "The shares of the highest filled and the lowest empty state are means over any states that are degenerate with them. Those within 0.3 eV can differ, since a flatter band nearby can outweigh that state.", "The rest of the states lies in shells that aren't named, such as most elements' outer s, or in no orbital, as between the atoms. Most metals' empty p shells aren't projected on, so their neighbours' counts and shares take in part of that weight.", "The d shells of Pa and Np are wide enough to take in part of the neighbours' states, so their weight in the filled states can be too high.", "The remaining notes are on the crystal's structure and ground state.", "Few compounds of Pa have been made, so a missing competing phase is likelier than usual.", "The ground state's moments on neptunium are the spins alone, without the orbital moments that spin–orbit coupling brings. The real moments on neptunium, and their order, may be quite different, or they may vanish.", "In our tests on oxides, the gap in r²SCAN with a U missed measured ones by 0.5 eV on average, and was about as often too wide as too narrow.", "r²SCAN+U can choose the wrong magnetic order, or give one to a crystal that really has none."], "caution": "The crystal's structure or ground state is in some doubt; see the notes after the results.", "structure": {"cell": {"a": 5.837, "b": 10.45, "c": 8.463, "beta": 101.12}, "sites": [["Mn", "4e", 0.1811, 0.2456, 0.4788], ["Pa", "4e", 0.2671, 0.5748, 0.3475], ["Np", "4e", 0.2875, 0.5807, 0.8477], ["O", "4e", 0.0827, 0.0946, 0.8516], ["O", "4e", 0.0854, 0.7449, 0.4022], ["O", "4e", 0.0965, 0.0813, 0.3507], ["O", "4e", 0.3887, 0.5488, 0.1134], ["O", "4e", 0.3922, 0.5418, 0.6088], ["O", "4e", 0.4946, 0.24, 0.6378]], "relaxed_in": "r²SCAN+U (U = 1.7 eV on Mn and 1 eV on Np)", "starting_structure": "a calculated one from the Alexandria database"}, "values": {"filled_shells": {"Mn 3d": {"electrons_per_atom": 5.1, "centre_eV": -2.19, "lower_mark_eV": -4.5, "upper_mark_eV": -0.3}, "Pa 6d": {"electrons_per_atom": 1.5, "centre_eV": -3.96, "lower_mark_eV": -5.1, "upper_mark_eV": -2.0}, "Pa 5f": {"electrons_per_atom": 1.4, "centre_eV": -2.51, "lower_mark_eV": -4.1, "upper_mark_eV": -0.9}, "Np 6d": {"electrons_per_atom": 1.5, "centre_eV": -3.99, "lower_mark_eV": -5.1, "upper_mark_eV": -2.0}, "Np 5f": {"electrons_per_atom": 3.5, "centre_eV": -1.55, "lower_mark_eV": -3.6, "upper_mark_eV": -0.3}, "O 2p": {"electrons_per_atom": 4.7, "centre_eV": -2.96, "lower_mark_eV": -4.7, "upper_mark_eV": -1.1}}, "shares_within_0.3_eV_of_the_valence_band_top_percent": {"O 2p": 37, "Mn 3d": 30, "Np 5f": 24, "Pa 5f": 3, "Pa 6d": 1, "Np 6d": 1, "the rest": 4}, "shares_within_0.3_eV_of_the_conduction_band_bottom_percent": {"Np 5f": 80, "O 2p": 10, "Pa 5f": 6, "Pa 6d": 1, "Mn 3d": 1, "Np 6d": 1, "the rest": 2}, "shares_of_the_highest_filled_state_percent": {"O 2p": 42, "Mn 3d": 38, "Np 5f": 9, "Pa 5f": 5, "Pa 6d": 1, "the rest": 5}, "shares_of_the_lowest_empty_state_percent": {"Np 5f": 83, "O 2p": 8, "Pa 5f": 5, "Pa 6d": 1, "Np 6d": 1, "the rest": 2}}, "ground_state": {"method": "r²SCAN+U", "program": "dft", "energy_above_hull_meV_per_atom": 123, "magnetic_order": "antiferromagnetic", "kind_of_order_is_decided_in_this_method": false}, "notes_on_the_results": {"notes": ["The remaining notes are on the crystal's structure and ground state.", "The crystal's relaxation began in space group P-31c with 18 atoms in the primitive cell, and didn't keep that symmetry.", "Against the structure on which the magnetic orders were first compared, the lowest one's relaxation strains the crystal by up to 11.6% and shifts atoms by up to 1.86 Å.", "The electrons with a U may settle in several states, and this is the lowest that a search found in this cell. An order of f orbitals can distort a crystal far more here than it really does."]}, "run_times": {"this_property": ["r²SCAN+U single point with density of states (72 atoms, 3×3×3 k-mesh, 210-point k-mesh for the density of states, spin-polarised): 37 min on 16 vCPUs (Intel Xeon)."]}}